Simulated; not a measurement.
{"formula": "C7H8Cl3N", "space_group": "P2_1/c", "property": "refractive index and optical absorption", "method": {"name": "r²SCAN+rVV10 by independent particles, moved to HSE06's gap, without excitons, local fields, phonons or spin–orbit coupling", "program": "dft", "known_error": "In our tests on three crystals of molecules or rare-gas atoms the refractive index was 6 to 9% too high, partly because their relaxed cells are denser than the measured ones."}, "notes": ["Local fields, which are strong in a molecule or a molecular ion, would lower the index most along its bonds, and can halve the birefringence.", "The onsets rest on HSE06's gap, which is too narrow in such crystals, and leave out excitons, which lower a real edge and so take back much of that error, or reverse it. In our two tests, that gap lay 0.3 and 0.4 eV above the measured edge of absorption.", "Coordinates of k are in the reciprocal axes of the conventional cell.", "The remaining notes are on the crystal's structure and ground state.", "In a crystal of molecules, the gap in r²SCAN+rVV10 was typically 35 to 45% narrower than by G₀W₀ in our tests."], "structure": {"cell": {"a": 7.113, "b": 14.447, "c": 8.341, "beta": 98.11}, "sites": [["C", "4e", 0.01, 0.1751, 0.3341], ["C", "4e", 0.1034, 0.6047, 0.2385], ["C", "4e", 0.212, 0.1633, 0.4042], ["C", "4e", 0.2483, 0.72, 0.7047], ["C", "4e", 0.2937, 0.6226, 0.292], ["C", "4e", 0.3076, 0.6218, 0.6925], ["C", "4e", 0.3666, 0.7108, 0.2759], ["H", "4e", 0.0264, 0.1877, 0.9015], ["H", "4e", 0.0431, 0.537, 0.2529], ["H", "4e", 0.2097, 0.5815, 0.6075], ["H", "4e", 0.2779, 0.1076, 0.3448], ["H", "4e", 0.2903, 0.228, 0.4029], ["H", "4e", 0.3853, 0.5681, 0.3481], ["H", "4e", 0.4521, 0.6159, 0.664], ["H", "4e", 0.5137, 0.7262, 0.3207], ["N", "4e", 0.0659, 0.7405, 0.651], ["Cl", "4e", 0.218, 0.132, 0.615], ["Cl", "4e", 0.2275, 0.0987, 0.9969], ["Cl", "4e", 0.3064, 0.5696, 0.889]], "relaxed_in": "r²SCAN+rVV10", "starting_structure": "a measured one from the Crystallography Open Database"}, "values": {"refractive_index_at_long_wavelengths": 1.79, "electronic_permittivity": 3.19, "refractive_index_at_589_nm": 1.83, "refractive_index_at_589_nm_by_polarisation": {"at 33° from c": 1.73, "along b": 1.86, "at 41° from a": 1.9}, "birefringence_at_long_wavelengths": 0.154, "birefringence_at_589_nm": 0.173, "abbe_number": 23, "onset_of_direct_absorption_at_1_per_μm_eV": 3.98, "onset_above_band_gap_eV": 0.07, "onset_of_direct_absorption_at_10_per_μm_eV": 4.04, "direct_absorption_at_589_nm_per_μm": 0, "efficiency_of_an_ideal_solar_cell_0.5_μm_thick_by_direct_absorption_percent": 0.0}, "ground_state": {"method": "r²SCAN+rVV10", "program": "dft", "energy_above_hull_meV_per_atom": 182, "magnetic_order": "none"}, "notes_on_the_results": {"notes": ["Every transition is moved up by 0.92 eV, which makes the least direct gap 3.98 eV, as in HSE06. The band gap in HSE06 is 3.91 eV, and without phonons nothing is absorbed between the two.", "The transition across r²SCAN+rVV10's least direct gap, at the zone-boundary point k = (0.5, 0, 0), is forbidden or nearly so: its Kane energy 2|p|²/m is under 0.01 eV. The first transition at that point whose mean Kane energy is 1 eV or more lies 1.29 eV higher. But absorption is strong just above that gap, so the transition across the least direct gap doesn't describe the edge.", "The polarisations' onsets lie close together: their spread, from where one reaches 1 per μm to where all do, is 0.03 eV.", "Up to 11 eV, the mean ε₂, smoothed by 0.1 eV, has 6 peaks, of which the lowest in energy and the most prominent are 1.7 at 4.2 eV, 3.1 at 5.1 eV, 3.0 at 5.7 eV and 2.9 at 7.2 eV."]}, "run_times": {"this_property": ["HSE06 single point with band energies (76 atoms, 8 k-points, bands at 4 k-points): 34 s on 32 vCPUs (Intel Xeon).", "r²SCAN+rVV10 single point with independent-particle optics (76 atoms, 20 k-points, 320 bands, k·p interpolation between the k-points): 1.8 min on 16 vCPUs (Intel Xeon).", "r²SCAN+rVV10 single point with independent-particle optics (76 atoms, 20 k-points, 1 k-point for the optics, 110 empty bands): 68 s on 16 vCPUs (Intel Xeon).", "Together these used 65 vCPU-minutes."]}}